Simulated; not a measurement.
{"formula": "Sr6ZrO8", "space_group": "Fm-3m", "property": "point defect", "of": {"defect": "Pm on Sr's site"}, "method": {"name": "HSE06 supercell at one k-point, with the atoms held where r²SCAN left them after a search in PBEsol, and corrected for its size, with the 4f electrons of Pm held in the core, as many as Pm³⁺ has", "program": "VASP 6.6.1, with our DFT code for the band gap and the permittivities, and pydefect 0.10.1 for the correction", "known_error": "This sort of defect wasn't checked systematically, but donors' levels deeper than 0.1 eV were 0.3 eV from measured ones on average, and anion vacancies' 0.5 eV; any level at which the 4f shell of Pm gains or loses an electron is missing, and so is any charge that needs one."}, "notes": ["Charges from +1 to −1 were calculated, in a supercell of 60 atoms whose images lie 10.1 Å apart. There, at one mean-value k-point, away from Γ, VASP relaxed eleven defect structures with PBEsol, and then, with r²SCAN, the best at each charge that the defect held. A relaxation stops, often at its first step in the second functional, once it is predicted to gain under 4 meV more in the first or 8 meV in the second, and that gain is counted. One that runs out of steps may have up to 50 meV left. The size correction (after Kumagai and Oba) uses a static permittivity of 13.7.", "The 4f electrons of Pm are held in the core, so any band edge, level or trapping that they would bring is left out.", "Only the nearest neighbours are listed, so longer bonds may be left out.", "The remaining notes are on the crystal's structure and ground state.", "The gap in r²SCAN is typically 20 to 30% too narrow, by our tests."], "caution": "Some of these results are doubtful; see the notes after them.", "structure": {"cell": {"a": 10.145}, "sites": [["Sr", "24d", 0, 0.25, 0.25], ["Zr", "4a", 0, 0, 0], ["O", "8c", 0.25, 0.25, 0.25], ["O", "24e", 0.211, 0, 0]], "relaxed_in": "r²SCAN", "starting_structure": "a calculated one from the Alexandria database"}, "values": {"host_band_gap_eV": 5.3, "stable_charges": [1, 0], "further_charges_may_be_stable": true, "transition_levels": [{"charges": "+1/0", "above_valence_band_eV": null, "below_conduction_band_eV": null}]}, "ground_state": {"method": "r²SCAN", "program": "our DFT code", "energy_above_hull_meV_per_atom": 19, "magnetic_order": "none"}, "notes_on_the_results": {"notes": ["VASP then ran HSE06 on four of the defect's structures and on the perfect cell, with the atoms held. Those are the states that were stable in r²SCAN or might become so, and the hybrid hasn't tested any other charge. The valence-band top is the perfect cell's highest level, moved by r²SCAN's step from its k-point to the true top, and the gap of 5.3 eV is HSE06's by our DFT code.", "As the Fermi level rises through the gap, the defect's charge goes from +1 to 0. (+1/0) isn't settled: at a charge of 0, the study in r²SCAN, with self-interaction taken out, traps its electron, and the hybrid binds it less than that study does, and by under 0.6 eV if at all, on a structure from that study. Whatever that state's energy, the charges +1 and −1 cross 5.22 eV above the valence-band top and 0.08 eV below the conduction-band bottom, so the donor level is at least that deep. It isn't known whether the defect can turn negative.", "Counting from the valence-band top, the study from r²SCAN's energies, in the same gap, has (+1/0) at 4.62 eV. That study's energy at a charge of 0 isn't plain r²SCAN's, whose self-interaction tends to spread a carrier. The trapped electron's energy is taken from its orbital, as calculated in the same structure without that carrier. Not all of that study's levels are settled.", "At a charge of +1, it has 6 O at 2.39 to 2.43 Å, where Sr had 6 O at 2.54 to 2.57 Å.", "With self-interaction taken out, the study in r²SCAN traps an electron 0.68 eV from the conduction-band bottom, at a charge of 0. Methods can differ by half an eV or more on such a carrier, even on one structure.", "These further numbers aren't settled. A state at a charge of 0 isn't counted, since a carrier is bound less than in r²SCAN with its self-interaction taken out. If it is counted, then by HSE06's own states, at +1, 0 and −1, (+1/0) lies 0.21 eV below the conduction-band bottom.", "No starting structure put a second electron into the first one's distortion, so a state with two may lie lower than any here, which would deepen its level or add one.", "HSE06 often makes so wide a gap too narrow, by a few tenths of an eV or, in the widest, by over 2 eV, so levels may lie further from one edge or both than is given, and one just inside the true gap may be missed."]}, "run_times": {"this_property": ["Our DFT code, r²SCAN single point (15 atoms, 4×4×4 k-mesh): 7 s on 4 vCPUs (Intel Xeon 6975P-C).", "Our DFT code, HSE06 single point with band energies (15 atoms, 3×3×3 k-mesh, bands at 1 k-point): 19 s on 16 vCPUs (AMD EPYC).", "Our DFT code, r²SCAN single point with band energies (15 atoms, 4×4×4 k-mesh, bands at 4 k-points): 6 s on 4 vCPUs (Intel Xeon).", "Our DFT code, r²SCAN DFPT Γ-point phonons, permittivity and Born charges with their ground state (15 atoms, 4×4×4 k-mesh, further k-points of its own for the field's response): 73 s on 4 vCPUs (AMD EPYC 9R45).", "pydefect, finite-size charge corrections, 19 runs: 2 to 3 s each on 4 vCPUs, summing to 41 s.", "Its runs, timed or not, include those on the perfect crystal, and the semilocal search for the defect's structures."]}}